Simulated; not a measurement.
{"series": "H replaced by Br, on Ge(111), with one H on each top Ge atom", "what_changes": "the coverage", "about": "These values are gathered from the members' own records, and the series may have further members that aren't given here. A pair of members is compared in the methods that have both. The methods disagree on it if two put it in opposite orders, each by more than any stated margin, and it's otherwise too close to tell if one is within that margin. Signs are counted likewise. A percentage is null where the mean size is within the margin. Agreement between methods doesn't show that they're right.", "quantities": [{"quantity": "the mean energy of H(surface) + HBr(g) → Br(surface) + H₂(g), in eV", "methods_and_checks": ["r²SCAN+rVV10, on the lowest structures that a search on learned potentials and DFT's relaxations found. A mean or a change counts from the starting surface. RPBE, rev-vdW-DF2 and HSE06 are single points on the r²SCAN+rVV10 structures and lattice, and of those only rev-vdW-DF2 has dispersion. The cell keeps the untreated lattice, so a modified layer can be strained. Energies have no zero-point, thermal or spin–orbit terms, and none is a barrier. Against measurements, r²SCAN+rVV10 overbound atoms on metals by a mean 12% of their bonds (28% for halogens), where RPBE erred by 5%, and its shifts of levels were off by 38%. Both missed our marks. No binding energy was checked on a semiconductor."], "members": [{"member": "0.8 per nm², or 1/9 for each (1×1) cell of the unreconstructed face", "note": "The added atoms lie on the surface, and break none of its back bonds.", "r²SCAN+rVV10": -0.94, "RPBE": -0.73, "rev-vdW-DF2": -0.96, "HSE06": -0.72}, {"member": "2.4 per nm², or 1/3 for each (1×1) cell of the unreconstructed face", "note": "The added atoms lie on the surface, and break none of its back bonds.", "r²SCAN+rVV10": -0.92, "RPBE": -0.7, "rev-vdW-DF2": -0.95, "HSE06": -0.7}, {"member": "4.8 per nm², or 2/3 for each (1×1) cell of the unreconstructed face", "note": "The added atoms lie on the surface, and break none of its back bonds.", "r²SCAN+rVV10": -0.86, "RPBE": -0.59, "rev-vdW-DF2": -0.88, "HSE06": -0.61}, {"member": "7.2 per nm², or 1 for each (1×1) cell of the unreconstructed face", "note": "The added atoms lie on the surface, and break none of its back bonds.", "r²SCAN+rVV10": -0.8, "RPBE": -0.49, "rev-vdW-DF2": -0.81, "HSE06": -0.54}], "agreement": {"margin": 0.03, "all methods": {"on_each_member's_sign": {"agree": 4, "disagree": 0}, "on_each_pair's_order": {"agree": 5, "disagree": 0, "too_close_to_tell": 1}}, "RPBE against r²SCAN+rVV10": {"on_each_member's_sign": {"agree": 4, "disagree": 0}, "on_each_pair's_order": {"agree": 5, "disagree": 0, "too_close_to_tell": 1}, "mean_difference": 0.253, "mean_absolute_difference_as_percent_of_the_mean_size": 28.7, "mean_absolute_difference_in_changes_between_members_as_percent_of_their_mean_size": 72.9}, "rev-vdW-DF2 against r²SCAN+rVV10": {"on_each_member's_sign": {"agree": 4, "disagree": 0}, "on_each_pair's_order": {"agree": 5, "disagree": 0, "too_close_to_tell": 1}, "mean_difference": -0.02, "mean_absolute_difference_as_percent_of_the_mean_size": 2.3, "mean_absolute_difference_in_changes_between_members_as_percent_of_their_mean_size": 12.5}, "HSE06 against r²SCAN+rVV10": {"on_each_member's_sign": {"agree": 4, "disagree": 0}, "on_each_pair's_order": {"agree": 5, "disagree": 0, "too_close_to_tell": 1}, "mean_difference": 0.238, "mean_absolute_difference_as_percent_of_the_mean_size": 27.0, "mean_absolute_difference_in_changes_between_members_as_percent_of_their_mean_size": 31.3}}}, {"quantity": "the rise of the vacuum level over the slab's inside, in eV", "methods_and_checks": ["r²SCAN+rVV10, on the lowest structures that a search on learned potentials and DFT's relaxations found. A mean or a change counts from the starting surface. RPBE, rev-vdW-DF2 and HSE06 are single points on the r²SCAN+rVV10 structures and lattice, and of those only rev-vdW-DF2 has dispersion. The cell keeps the untreated lattice, so a modified layer can be strained. Energies have no zero-point, thermal or spin–orbit terms, and none is a barrier. Against measurements, r²SCAN+rVV10 overbound atoms on metals by a mean 12% of their bonds (28% for halogens), where RPBE erred by 5%, and its shifts of levels were off by 38%. Both missed our marks. No binding energy was checked on a semiconductor."], "members": [{"member": "0.8 per nm², or 1/9 for each (1×1) cell of the unreconstructed face", "r²SCAN+rVV10": 0.3, "RPBE": 0.28, "rev-vdW-DF2": 0.28, "HSE06": 0.31}, {"member": "2.4 per nm², or 1/3 for each (1×1) cell of the unreconstructed face", "r²SCAN+rVV10": 0.77, "RPBE": 0.72, "rev-vdW-DF2": 0.71, "HSE06": 0.8}, {"member": "4.8 per nm², or 2/3 for each (1×1) cell of the unreconstructed face", "r²SCAN+rVV10": 1.13, "RPBE": 1.03, "rev-vdW-DF2": 1.03, "HSE06": 1.17}, {"member": "7.2 per nm², or 1 for each (1×1) cell of the unreconstructed face", "r²SCAN+rVV10": 1.28, "RPBE": 1.15, "rev-vdW-DF2": 1.16, "HSE06": 1.33}], "agreement": {"margin": 0.03, "all methods": {"on_each_member's_sign": {"agree": 4, "disagree": 0}, "on_each_pair's_order": {"agree": 6, "disagree": 0}}, "RPBE against r²SCAN+rVV10": {"on_each_member's_sign": {"agree": 4, "disagree": 0}, "on_each_pair's_order": {"agree": 6, "disagree": 0}, "mean_difference": -0.075, "mean_absolute_difference_as_percent_of_the_mean_size": 8.6, "mean_absolute_difference_in_changes_between_members_as_percent_of_their_mean_size": 11.5}, "rev-vdW-DF2 against r²SCAN+rVV10": {"on_each_member's_sign": {"agree": 4, "disagree": 0}, "on_each_pair's_order": {"agree": 6, "disagree": 0}, "mean_difference": -0.075, "mean_absolute_difference_as_percent_of_the_mean_size": 8.6, "mean_absolute_difference_in_changes_between_members_as_percent_of_their_mean_size": 10.3}, "HSE06 against r²SCAN+rVV10": {"on_each_member's_sign": {"agree": 4, "disagree": 0}, "on_each_pair's_order": {"agree": 6, "disagree": 0}, "mean_difference": 0.0325, "mean_absolute_difference_as_percent_of_the_mean_size": 3.7, "mean_absolute_difference_in_changes_between_members_as_percent_of_their_mean_size": 3.9}}}, {"quantity": "the energy to take off GeBr(g), in eV", "methods_and_checks": ["r²SCAN+rVV10. Each value is one local removal from the lowest structure that a search found, with ligands from within 5 Å. What stays behind was only relaxed, so a value is an upper bound, and can jump by several eV between members with the atom that was within reach and how well its hole heals. All the methods share those structures, so their agreement doesn't make such a jump a trend in etching. None has been checked against a measurement. RPBE, rev-vdW-DF2 and HSE06 are single points on the r²SCAN+rVV10 structures and lattice, and of those only rev-vdW-DF2 has dispersion. The cell keeps the untreated lattice, so a modified layer can be strained. Energies have no zero-point, thermal or spin–orbit terms, and none is a barrier."], "members": [{"member": "0.8 per nm², or 1/9 for each (1×1) cell of the unreconstructed face", "note": "Bonds cut: 3 Ge–Ge. It had 1 of its 1 ligand already. Its own record lists a doubt.", "r²SCAN+rVV10": 5.06, "RPBE": 3.47, "rev-vdW-DF2": 4.17, "HSE06": 4.83}, {"member": "2.4 per nm², or 1/3 for each (1×1) cell of the unreconstructed face", "note": "Bonds cut: 3 Ge–Ge. It had 1 of its 1 ligand already. Its own record lists a doubt.", "r²SCAN+rVV10": 5.06, "RPBE": 3.46, "rev-vdW-DF2": 4.18, "HSE06": 4.81}, {"member": "4.8 per nm², or 2/3 for each (1×1) cell of the unreconstructed face", "note": "Bonds cut: 3 Ge–Ge. It had 1 of its 1 ligand already. Its own record lists a doubt.", "r²SCAN+rVV10": 4.91, "RPBE": 3.13, "rev-vdW-DF2": 3.98, "HSE06": 4.59}, {"member": "7.2 per nm², or 1 for each (1×1) cell of the unreconstructed face", "note": "Bonds cut: 3 Ge–Ge. It had 1 of its 1 ligand already. Its own record lists a doubt.", "r²SCAN+rVV10": 4.72, "RPBE": 2.56, "rev-vdW-DF2": 3.51, "HSE06": 4.44}], "agreement": {"margin": 0.03, "all methods": {"on_each_member's_sign": {"agree": 4, "disagree": 0}, "on_each_pair's_order": {"agree": 5, "disagree": 0, "too_close_to_tell": 1}}, "RPBE against r²SCAN+rVV10": {"on_each_member's_sign": {"agree": 4, "disagree": 0}, "on_each_pair's_order": {"agree": 5, "disagree": 0, "too_close_to_tell": 1}, "mean_difference": -1.78, "mean_absolute_difference_as_percent_of_the_mean_size": 36.1, "mean_absolute_difference_in_changes_between_members_as_percent_of_their_mean_size": 161.5}, "rev-vdW-DF2 against r²SCAN+rVV10": {"on_each_member's_sign": {"agree": 4, "disagree": 0}, "on_each_pair's_order": {"agree": 5, "disagree": 0, "too_close_to_tell": 1}, "mean_difference": -0.977, "mean_absolute_difference_as_percent_of_the_mean_size": 19.8, "mean_absolute_difference_in_changes_between_members_as_percent_of_their_mean_size": 88.0}, "HSE06 against r²SCAN+rVV10": {"on_each_member's_sign": {"agree": 4, "disagree": 0}, "on_each_pair's_order": {"agree": 5, "disagree": 0, "too_close_to_tell": 1}, "mean_difference": -0.27, "mean_absolute_difference_as_percent_of_the_mean_size": 5.5, "mean_absolute_difference_in_changes_between_members_as_percent_of_their_mean_size": 25.6}}}, {"quantity": "the energy to take off GeBr₂(g), in eV", "methods_and_checks": ["r²SCAN+rVV10. Each value is one local removal from the lowest structure that a search found, with ligands from within 5 Å. What stays behind was only relaxed, so a value is an upper bound, and can jump by several eV between members with the atom that was within reach and how well its hole heals. All the methods share those structures, so their agreement doesn't make such a jump a trend in etching. None has been checked against a measurement. RPBE, rev-vdW-DF2 and HSE06 are single points on the r²SCAN+rVV10 structures and lattice, and of those only rev-vdW-DF2 has dispersion. The cell keeps the untreated lattice, so a modified layer can be strained. Energies have no zero-point, thermal or spin–orbit terms, and none is a barrier."], "members": [{"member": "2.4 per nm², or 1/3 for each (1×1) cell of the unreconstructed face", "note": "Bonds cut: 3 Ge–Ge, 1 Ge–H and 2 Ge–Br. It had none of its 2 ligands, and took 2 from other atoms.", "r²SCAN+rVV10": 4.89, "RPBE": 2.87, "rev-vdW-DF2": 3.81, "HSE06": 4.34}, {"member": "4.8 per nm², or 2/3 for each (1×1) cell of the unreconstructed face", "note": "Bonds cut: 3 Ge–Ge and 1 Ge–Br. It had 1 of its 2 ligands, and took 1 from other atoms. Its own record lists a doubt.", "r²SCAN+rVV10": 4.23, "RPBE": 2.04, "rev-vdW-DF2": 3.05, "HSE06": 3.77}, {"member": "7.2 per nm², or 1 for each (1×1) cell of the unreconstructed face", "note": "Bonds cut: 3 Ge–Ge and 1 Ge–Br. It had 1 of its 2 ligands, and took 1 from other atoms. Its own record lists a doubt.", "r²SCAN+rVV10": 3.94, "RPBE": 1.39, "rev-vdW-DF2": 2.63, "HSE06": 3.34}], "agreement": {"margin": 0.03, "all methods": {"on_each_member's_sign": {"agree": 3, "disagree": 0}, "on_each_pair's_order": {"agree": 3, "disagree": 0}}, "RPBE against r²SCAN+rVV10": {"on_each_member's_sign": {"agree": 3, "disagree": 0}, "on_each_pair's_order": {"agree": 3, "disagree": 0}, "mean_difference": -2.25, "mean_absolute_difference_as_percent_of_the_mean_size": 51.8, "mean_absolute_difference_in_changes_between_members_as_percent_of_their_mean_size": 55.8}, "rev-vdW-DF2 against r²SCAN+rVV10": {"on_each_member's_sign": {"agree": 3, "disagree": 0}, "on_each_pair's_order": {"agree": 3, "disagree": 0}, "mean_difference": -1.19, "mean_absolute_difference_as_percent_of_the_mean_size": 27.3, "mean_absolute_difference_in_changes_between_members_as_percent_of_their_mean_size": 24.2}, "HSE06 against r²SCAN+rVV10": {"on_each_member's_sign": {"agree": 3, "disagree": 0}, "on_each_pair's_order": {"agree": 3, "disagree": 0}, "mean_difference": -0.537, "mean_absolute_difference_as_percent_of_the_mean_size": 12.3, "mean_absolute_difference_in_changes_between_members_as_percent_of_their_mean_size": 14.7}}}, {"quantity": "the energy to take off GeBr₄(g), in eV", "methods_and_checks": ["r²SCAN+rVV10. Each value is one local removal from the lowest structure that a search found, with ligands from within 5 Å. What stays behind was only relaxed, so a value is an upper bound, and can jump by several eV between members with the atom that was within reach and how well its hole heals. All the methods share those structures, so their agreement doesn't make such a jump a trend in etching. None has been checked against a measurement. RPBE, rev-vdW-DF2 and HSE06 are single points on the r²SCAN+rVV10 structures and lattice, and of those only rev-vdW-DF2 has dispersion. The cell keeps the untreated lattice, so a modified layer can be strained. Energies have no zero-point, thermal or spin–orbit terms, and none is a barrier."], "members": [{"member": "4.8 per nm², or 2/3 for each (1×1) cell of the unreconstructed face", "note": "Bonds cut: 3 Ge–Ge and 3 Ge–Br. It had 1 of its 4 ligands, and took 3 from other atoms.", "r²SCAN+rVV10": 5.76, "RPBE": 3.17, "rev-vdW-DF2": 4.62, "HSE06": 4.94}, {"member": "7.2 per nm², or 1 for each (1×1) cell of the unreconstructed face", "note": "Bonds cut: 3 Ge–Ge and 3 Ge–Br. It had 1 of its 4 ligands, and took 3 from other atoms. Its own record lists a doubt.", "r²SCAN+rVV10": 5.37, "RPBE": 2.24, "rev-vdW-DF2": 3.98, "HSE06": 4.48}], "agreement": {"margin": 0.03, "all methods": {"on_each_member's_sign": {"agree": 2, "disagree": 0}, "on_each_pair's_order": {"agree": 1, "disagree": 0}}, "RPBE against r²SCAN+rVV10": {"on_each_member's_sign": {"agree": 2, "disagree": 0}, "on_each_pair's_order": {"agree": 1, "disagree": 0}, "mean_difference": -2.86, "mean_absolute_difference_as_percent_of_the_mean_size": 51.4, "mean_absolute_difference_in_changes_between_members_as_percent_of_their_mean_size": 138.5}, "rev-vdW-DF2 against r²SCAN+rVV10": {"on_each_member's_sign": {"agree": 2, "disagree": 0}, "on_each_pair's_order": {"agree": 1, "disagree": 0}, "mean_difference": -1.26, "mean_absolute_difference_as_percent_of_the_mean_size": 22.7, "mean_absolute_difference_in_changes_between_members_as_percent_of_their_mean_size": 64.1}, "HSE06 against r²SCAN+rVV10": {"on_each_member's_sign": {"agree": 2, "disagree": 0}, "on_each_pair's_order": {"agree": 1, "disagree": 0}, "mean_difference": -0.855, "mean_absolute_difference_as_percent_of_the_mean_size": 15.4, "mean_absolute_difference_in_changes_between_members_as_percent_of_their_mean_size": 17.9}}}]}